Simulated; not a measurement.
{"formula": "CoS2", "space_group": "Pa-3", "property": "the elastic constants, and the bulk, shear and Young's moduli", "method": {"name": "small strains, starting from the crystal as relaxed in BEEF-vdW", "program": "VASP 6.6.1", "run_in": "BEEF-vdW", "as_run": ["VASP strained the relaxed crystal, in BEEF-vdW."], "in_general": "The cell is strained slightly along each independent direction, its atoms are relaxed, and the elastic constants are read from the stresses, in the ground state's own method and magnetic order. The moduli are Hill's means for a dense polycrystal at 0 K. They say how a perfect crystal gives at first, and nothing of when it yields or breaks. Our DFT code, VASP or ABINIT gives the forces and stresses, and our own scripts fit the constants to them. Outside our DFT code they also relax the atoms, and they correct VASP's stress for its cutoff.", "caveats": ["The ground state's runs didn't search the filling of the open d or f shell, so a state of lower energy, perhaps with a gap, may have been missed."]}, "notes": ["VASP strained the relaxed crystal, in BEEF-vdW."], "structure": {"cell": {"a": 5.561}, "sites": [["Co", "4a", 0, 0, 0], ["S", "8c", 0.3899, 0.3899, 0.3899]], "relaxed_in": "BEEF-vdW", "starting_structure": "a measured one from the Crystallography Open Database"}, "values": {"bulk_modulus_in_GPa": 107, "shear_modulus_in_GPa": 63, "Young's_modulus_in_GPa": 158}, "notes_on_the_results": {"notes": ["Elastic constants in GPa (atoms relaxed under strains of about 2%): C₁₁ = 181, C₁₂ = 69.9, C₄₄ = 68.5.", "A polycrystal, by Hill's mean: bulk modulus 107 GPa, shear modulus 63.1 GPa, Young's modulus 158 GPa, Poisson's ratio 0.25."]}, "run_times": {"this_calculation": ["The learned potential PET-OMat, finite-difference Hessian to precondition DFT's relaxation, 3 runs (12 atoms): 10 s each on 4 vCPUs (AMD EPYC), summing to 30 s.", "VASP, BEEF-vdW relaxation in a fixed cell for the elastic constants, 3 runs (12 atoms, 11×11×11 k-mesh, spin-polarised): from 13 min (2 steps) to 1.9 h (3 steps) on 16 vCPUs (AMD EPYC), summing to 3.2 h.", "Together these used 51 vCPU-hours."]}}